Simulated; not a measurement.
{"formula": "Y5HfRh6", "space_group": "Immm", "property": "plasma frequency and Fermi velocity", "method": {"name": "r²SCAN", "program": "The DFT code and BoltzTraP2 26.3.1", "known_error": "In our tests on 28 metals, its plasma frequencies missed the measured ones by 13% in the median and were mostly too high, most of all in the magnets Fe and FeSn, at 1.7 and 2.6 times the measured."}, "notes": ["BoltzTraP2 interpolated the bands from 2800 irreducible k-points. The sums over the Fermi surface are at 300 K, without spin–orbit coupling. The plasma frequency is Drude's, unscreened. All electrons are taken to have one mean free path λ, which isn't calculated. Correlations that make electrons heavier are left out."], "values": {"plasma_frequency_eV": 4.47, "rms_fermi_velocity_1e5_m_per_s": 5.13, "resistivity_times_mean_free_path_1e-16_ohm_m2": 14.1, "lowest_plasma_frequency_eV": 4.37, "highest_plasma_frequency_eV": 4.53, "resistivity_times_mean_free_path_along_best_axis_1e-16_ohm_m2": 14.0, "resistivity_times_mean_free_path_along_worst_axis_1e-16_ohm_m2": 14.2}, "structure": {"cell": {"a": 4.78, "b": 6.805, "c": 14.369}, "sites": [["Y", "2a", 0, 0, 0], ["Y", "4i", 0, 0, 0.3324], ["Y", "4j", 0.5, 0, 0.1661], ["Hf", "2d", 0.5, 0, 0.5], ["Rh", "4h", 0, 0.2315, 0.5], ["Rh", "8l", 0, 0.2603, 0.1587]], "relaxed_in": "r²SCAN", "starting_structure": "a calculated one from the Alexandria database"}, "ground_state": {"method": "r²SCAN", "program": "dft", "energy_above_hull_meV_per_atom": 10, "magnetic_order": "none"}, "notes_on_the_results": {"notes": ["The plasma frequency is 4.53 eV along a, 4.51 along c and 4.37 along b, with a root mean square of 4.47. On their own k-mesh, these sums have 0.56 states per eV and atom at the Fermi level.", "The resistivity times λ is 14.0 × 10⁻¹⁶ Ω m² along b, 14.1 along c and 14.2 along a, with a harmonic mean of 14.1."]}, "run_times": {"this_property": ["r²SCAN single point with band energies, 11 runs (12 atoms, 192 k-points): from 11 s (bands at 65 k-points) to 55 s (bands at 980 k-points) on 16 vCPUs, summing to 5.4 min.", "BoltzTraP2, band interpolation and Boltzmann transport, 5 runs (12 atoms, 9 bands): from 6 s (159 irreducible k-points) to 51 s (2,800 irreducible k-points) on 4 vCPUs (AMD EPYC), summing to 81 s.", "Together these used 91 vCPU-minutes."]}}